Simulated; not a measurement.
{"material": "Pd on AlN(0001)", "family": "contacts to nitride semiconductors", "design": {"semiconductor": "AlN", "face": "(0001)", "contact": "Pd"}, "name": "Pd on AlN(0001)", "semiconductor": "AlN", "semiconductor_face": "(0001)", "contact": "Pd", "contact_structure": "fcc", "contact_space_group": "Fm-3m", "spin": "none, so any magnetic order is left out", "terminating_element": null, "segregated_element": null, "method": "Periodic cells of alternating semiconductor and contact, each with two interfaces and its own orientation of the contact, which takes the strain. The learned potential PET-MAD chose each cell's endings and arrangement. Our DFT code then relaxed all but the semiconductor's middle in r²SCAN (PAW, 480 eV). A barrier joins r²SCAN's Fermi level to the bulk's HSE06 band edges through the electrostatic potential in that middle, with spin–orbit coupling in the valence edge. It is the named face's, and the interface energy is the mean of that face's and the opposite one's. The interface energy is against the bulk semiconductor and the strained contact, whose strain energy is the learned potential's, at the chemical potentials given, which are in the middle of any range that is left free, and against the pure element for any added atoms. That with no reservoir has each cell at the potentials that favour it least, of those that the two crystals allow. A relaxation has settled once its forces are under 0.12 eV/Å and the next step promises under 0.03 eV, or once they are under 0.35 eV/Å and two steps have gained under 0.03 eV.", "check_against_measurements": {"summary": "This method failed its comparison with measurements on such contacts. Against published electron barriers of 13 contacts on GaN and AlN, it was 1.16 eV off (root mean square), though studies of n-type and p-type layers differ by more than that among themselves. Within one study, the difference between two contacts was 1.00 eV off, which is worse than the 0.42 eV of predicting none. AlGaN₂, BN, most compounds and interface energies are unchecked. That comparison came before the search was made to favour stoichiometric faces, and a rerun of most of its cases was still worse than predicting none. The calculated gaps of GaN and AlN are 3.15 and 5.61 eV, against a measured 3.43 (Liu et al., MRS Proceedings) and 6.02 (Physical Review B 82, 075208, 2010). So these values are this method's, and aren't known to be a real contact's.", "properties": {}}, "notes": ["on this polar face the barrier is rough, as the potential's slope in the semiconductor's middle is followed in a straight line to the face", "every interface is clean and at 0 K; the search lets the outer 3 to 4 Å of each crystal mix, which for a reactive metal can take up most or all of the contact, as that may be only 11 Å thick", "the search is short and can miss the lowest arrangement, and the barriers have no image lowering or band bending", "the k-mesh is shifted to leave out the zone's centre, so states at a band's very edge aren't sampled; a negative barrier means that the Fermi level lies in the band, and its size is rough", "VASP supplied the band edges' small steps from the k-mesh to the true extrema, and the spin–orbit shift", "in choosing the cells, any more or less N than a stoichiometric face has was priced at whichever end of the semiconductor's range of chemical potentials favours it least", "the search could add or remove outer atoms, so the element that meets the contact needn't be the one that usually ends this face"], "electron_barrier_eV": 3.19, "hole_barrier_eV": 2.42, "hse06_band_gap_eV": 5.61, "interface_energy_J_per_m2": 1.74, "interface_energy_with_no_reservoir_J_per_m2": 1.74, "values_are": "means over the cells", "cells_without_a_result": 0, "barrier_standard_error_eV": 0.16, "barrier_standard_error_is": "from the 0.27 eV by which such a contact's cells usually scatter", "chemical_potentials_against_the_elements_eV": {"Al": -1.63, "N": -1.63, "Pd": 0.0}, "cells": [{"contact_face": "(111)", "contact_strains_percent": [-0.9, -0.9], "area_angstrom2": 58.5, "formula": "Al63N63Pd54", "electron_barrier_eV": 3.21, "hole_barrier_eV": 2.4, "interface_energy_J_per_m2": 1.74, "rough_electron_barrier_at_the_opposite_face_eV": 3.76, "k_mesh": [4, 4, 1], "largest_force_eV_per_angstrom": 0.054, "relaxation_settled": true, "thickest_mixed_layer_angstrom": 0.0, "contact_atoms": 54, "contact_atoms_over_3.6_angstrom_from_the_semiconductors": 36, "structure_from_the_learned_potential": {"lattice_angstrom": [[-1.553, 8.069, 0.0], [-6.212, -5.38, 0.0], [2.725, 2.646, 36.245]], "species": ["Pd", "Pd", "Pd", "Pd", "Pd", "Pd", "Pd", "Pd", "Pd", "Pd", "Pd", "Pd", "Pd", "Pd", "Pd", "Pd", "Pd", "Pd", "N", "N", "N", "N", "N", "N", "N", "Al", "Al", "Al", "Al", "Al", "Al", "Al", "N", "N", "N", "N", "N", "N", "N", "Al", "Al", "Al", "Al", "Al", "Al", "Al", "N", "N", "N", "N", "N", "N", "N", "Al", "Al", "Al", "Al", "Al", "Al", "Al", "N", "N", "N", "N", "N", "N", "N", "Al", "Al", "Al", "Al", "Al", "Al", "Al", "N", "N", "N", "N", "N", "N", "N", "Al", "Al", "Al", "Al", "Al", "Al", "Al", "N", "N", "N", "N", "N", "N", "N", "Al", "Al", "Al", "Al", "Al", "Al", "Al", "N", "N", "N", "N", "N", "N", "N", "Al", "Al", "Al", "Al", "Al", "Al", "Al", "N", "N", "N", "N", "N", "N", "N", "Al", "Al", "Al", "Al", "Al", "Al", "Al", "N", "N", "N", "N", "N", "N", "N", "Al", "Al", "Al", "Al", "Al", "Al", "Al", "Pd", "Pd", "Pd", "Pd", "Pd", "Pd", "Pd", "Pd", "Pd", "Pd", "Pd", "Pd", "Pd", "Pd", "Pd", "Pd", "Pd", "Pd", "Pd", "Pd", "Pd", "Pd", "Pd", "Pd", "Pd", "Pd", "Pd", "Pd", "Pd", "Pd", "Pd", "Pd", "Pd", "Pd", "Pd", "Pd"], "cartesian_positions_angstrom": [[-2.027, 5.977, -14.564], [-3.12, -1.235, -14.565], [-1.055, 0.628, -14.561], [-5.199, -3.041, -14.526], [-5.635, -0.3, -14.526], [-1.58, 3.333, -14.525], [-4.163, 4.187, -14.476], [-3.603, 1.51, -14.475], [-6.201, 2.363, -14.474], [-1.55, -0.901, -12.441], [-6.209, -1.799, -12.362], [-2.698, 4.617, -12.19], [-3.963, 0.022, -12.19], [-5.756, -4.655, -12.186], [-3.794, -2.733, -12.173], [-6.608, 0.761, -12.173], [-2.016, 1.958, -12.174], [-4.658, 2.685, -12.165], [-3.079, 5.341, -10.197], [-3.15, -0.012, -10.197], [-6.197, -5.343, -10.196], [-4.609, -2.677, -10.171], [-6.254, 0.03, -10.17], [-1.564, 2.633, -10.169], [-4.66, 2.684, -10.098], [-1.555, -0.901, -9.746], [-1.549, 4.444, -9.674], [-6.186, -3.569, -9.674], [-4.692, -0.888, -9.675], [-4.634, 4.479, -9.634], [-6.227, 1.81, -9.634], [-3.118, 1.765, -9.635], [-1.553, -0.898, -7.808], [-1.548, 4.468, -7.758], [-6.202, -3.577, -7.758], [-4.673, -0.895, -7.758], [-4.65, 4.486, -7.731], [-6.22, 1.796, -7.731], [-3.106, 1.781, -7.732], [-3.094, 5.383, -7.182], [-3.108, -0.014, -7.183], [-0.01, 0.006, -7.183], [-1.55, 2.682, -7.169], [-6.219, -0.001, -7.168], [-4.654, -2.686, -7.169], [-4.659, 2.688, -7.163], [-4.658, -2.69, -5.266], [-6.213, -0.001, -5.266], [-3.104, -0.009, -5.275], [-4.659, 2.688, -5.261], [-0.008, 0.001, -5.275], [-1.552, 2.687, -5.266], [-3.1, 5.383, -5.275], [-6.212, -3.587, -4.682], [-1.553, 4.481, -4.682], [-4.66, -0.898, -4.682], [-6.216, 1.794, -4.686], [-1.553, -0.898, -4.68], [-3.106, 1.787, -4.686], [-4.655, 4.484, -4.686], [-6.212, -3.586, -2.781], [-1.553, 4.483, -2.781], [-4.659, -0.897, -2.781], [-6.212, 1.793, -2.781], [-1.553, -0.897, -2.781], [-3.106, 1.793, -2.781], [-4.659, 4.483, -2.781], [-4.659, -2.69, -2.193], [-6.212, 0.0, -2.193], [-3.106, 0.0, -2.193], [-4.659, 2.69, -2.193], [0.0, 0.0, -2.193], [-1.553, 2.69, -2.193], [-3.106, 5.38, -2.193], [-4.659, -2.69, -0.294], [-6.212, 0.0, -0.294], [-3.106, 0.0, -0.294], [-4.659, 2.69, -0.294], [0.0, 0.0, -0.294], [-1.553, 2.69, -0.294], [-3.106, 5.38, -0.294], [-6.212, -3.586, 0.294], [-1.553, 4.483, 0.294], [-4.659, -0.897, 0.294], [-6.212, 1.793, 0.294], [-1.553, -0.897, 0.294], [-3.106, 1.793, 0.294], [-4.659, 4.483, 0.294], [-6.212, -3.586, 2.193], [-1.553, 4.483, 2.193], [-4.659, -0.897, 2.193], [-6.212, 1.793, 2.193], [-1.553, -0.897, 2.193], [-3.106, 1.793, 2.193], [-4.659, 4.483, 2.193], [-4.659, -2.69, 2.781], [-6.212, 0.0, 2.781], [-3.106, 0.0, 2.781], [-4.659, 2.69, 2.781], [0.0, 0.0, 2.781], [-1.553, 2.69, 2.781], [-3.106, 5.38, 2.781], [-4.658, -2.69, 4.686], [-6.211, 0.0, 4.684], [-3.106, 0.0, 4.685], [-4.659, 2.69, 4.685], [0.0, -0.0, 4.684], [-1.553, 2.69, 4.683], [-3.106, 5.38, 4.686], [-6.213, -3.586, 5.268], [-1.552, 4.483, 5.269], [-4.66, -0.896, 5.27], [-6.212, 1.793, 5.27], [-1.553, -0.895, 5.27], [-3.106, 1.794, 5.268], [-4.659, 4.483, 5.271], [-6.213, -3.586, 7.172], [-3.105, 1.796, 7.173], [-6.211, 1.794, 7.176], [-1.552, -0.892, 7.177], [-1.55, 4.484, 7.176], [-4.662, -0.895, 7.178], [-4.657, 4.482, 7.18], [-3.102, 5.383, 7.75], [-3.108, 0.004, 7.752], [-4.662, -2.691, 7.751], [-7.761, 2.694, 7.756], [-4.657, 2.686, 7.757], [-1.552, 2.691, 7.757], [-6.214, 0.004, 7.76], [-3.098, 5.389, 9.666], [-3.118, 0.002, 9.668], [-4.661, -2.7, 9.667], [-7.763, 2.69, 9.676], [-1.552, 2.692, 9.675], [-4.656, 2.686, 9.679], [-6.212, 0.004, 9.687], [-4.644, 4.483, 10.247], [-1.564, -0.876, 10.262], [-4.671, -0.915, 10.271], [-1.556, 4.486, 10.298], [-3.098, 1.791, 10.307], [-6.216, -3.591, 10.309], [-6.209, 1.8, 10.322], [-1.91, 1.141, 12.534], [-6.606, 0.262, 12.525], [-7.087, 2.965, 12.534], [-4.512, 2.031, 12.535], [-6.07, -2.41, 12.564], [-2.47, 3.835, 12.574], [-3.986, -0.642, 12.63], [-2.963, 6.522, 12.633], [-5.041, 4.752, 12.651], [-0.374, 1.457, 14.879], [-2.968, 2.336, 14.88], [-0.904, 4.147, 14.887], [-5.041, 0.56, 14.883], [-1.402, 6.83, 14.887], [-5.559, 3.237, 14.893], [-2.434, -0.34, 14.915], [-4.526, -2.124, 14.926], [-3.484, 5.029, 14.931], [-6.074, 1.747, 17.174], [-1.933, 5.337, 17.194], [-5.563, -0.931, 17.178], [-4.004, 3.534, 17.179], [-1.418, 2.65, 17.166], [-5.038, -3.627, 17.171], [-3.484, 0.85, 17.17], [-0.888, -0.043, 17.174], [-2.963, -1.836, 17.192], [-6.593, 0.256, 19.469], [-2.447, 3.842, 19.467], [-6.082, -2.433, 19.437], [-4.514, 2.048, 19.438], [-1.932, 1.146, 19.435], [-7.104, 2.937, 19.437], [-4.008, -0.637, 19.442], [-2.965, 6.53, 19.471], [-5.032, 4.743, 19.443]]}, "structure_relaxed_in_r2scan": {"lattice_angstrom": [[-1.553, 8.069, 0.0], [-6.212, -5.38, 0.0], [2.719, 2.633, 36.284]], "species": ["Pd", "Pd", "Pd", "Pd", "Pd", "Pd", "Pd", "Pd", "Pd", "Pd", "Pd", "Pd", "Pd", "Pd", "Pd", "Pd", "Pd", "Pd", "N", "N", "N", "N", "N", "N", "N", "Al", "Al", "Al", "Al", "Al", "Al", "Al", "N", "N", "N", "N", "N", "N", "N", "Al", "Al", "Al", "Al", "Al", "Al", "Al", "N", "N", "N", "N", "N", "N", "N", "Al", "Al", "Al", "Al", "Al", "Al", "Al", "N", "N", "N", "N", "N", "N", "N", "Al", "Al", "Al", "Al", "Al", "Al", "Al", "N", "N", "N", "N", "N", "N", "N", "Al", "Al", "Al", "Al", "Al", "Al", "Al", "N", "N", "N", "N", "N", "N", "N", "Al", "Al", "Al", "Al", "Al", "Al", "Al", "N", "N", "N", "N", "N", "N", "N", "Al", "Al", "Al", "Al", "Al", "Al", "Al", "N", "N", "N", "N", "N", "N", "N", "Al", "Al", "Al", "Al", "Al", "Al", "Al", "N", "N", "N", "N", "N", "N", "N", "Al", "Al", "Al", "Al", "Al", "Al", "Al", "Pd", "Pd", "Pd", "Pd", "Pd", "Pd", "Pd", "Pd", "Pd", "Pd", "Pd", "Pd", "Pd", "Pd", "Pd", "Pd", "Pd", "Pd", "Pd", "Pd", "Pd", "Pd", "Pd", "Pd", "Pd", "Pd", "Pd", "Pd", "Pd", "Pd", "Pd", "Pd", "Pd", "Pd", "Pd", "Pd"], "cartesian_positions_angstrom": [[-2.017, 5.982, -14.596], [-3.116, -1.238, -14.591], [-1.056, 0.637, -14.581], [-5.208, -3.034, -14.538], [-5.623, -0.295, -14.538], [-1.58, 3.343, -14.538], [-4.165, 4.2, -14.478], [-3.602, 1.516, -14.475], [-6.202, 2.372, -14.482], [-1.549, -0.909, -12.489], [-6.209, -1.788, -12.391], [-2.707, 4.62, -12.189], [-3.946, 0.032, -12.189], [-5.76, -4.668, -12.188], [-3.802, -2.732, -12.184], [-6.624, 0.752, -12.185], [-2.001, 1.954, -12.181], [-4.657, 2.679, -12.171], [-3.085, 5.339, -10.203], [-3.148, -0.008, -10.204], [-6.195, -5.347, -10.198], [-4.619, -2.68, -10.188], [-6.245, 0.027, -10.186], [-1.564, 2.639, -10.187], [-4.661, 2.686, -10.118], [-1.553, -0.902, -9.744], [-1.548, 4.452, -9.67], [-6.193, -3.574, -9.667], [-4.687, -0.892, -9.668], [-4.642, 4.482, -9.631], [-6.226, 1.805, -9.631], [-3.116, 1.77, -9.631], [-1.554, -0.9, -7.802], [-1.548, 4.467, -7.757], [-6.205, -3.579, -7.754], [-4.672, -0.899, -7.756], [-4.653, 4.481, -7.732], [-6.217, 1.794, -7.731], [-3.108, 1.782, -7.732], [-3.097, 5.38, -7.18], [-3.107, -0.015, -7.179], [-0.01, 0.002, -7.18], [-1.552, 2.682, -7.164], [-6.218, -0.003, -7.165], [-4.656, -2.689, -7.164], [-4.66, 2.686, -7.154], [-4.659, -2.691, -5.263], [-6.213, -0.002, -5.263], [-3.105, -0.008, -5.273], [-4.659, 2.688, -5.257], [-0.007, 0.0, -5.273], [-1.553, 2.687, -5.263], [-3.101, 5.382, -5.273], [-6.212, -3.588, -4.682], [-1.553, 4.481, -4.682], [-4.66, -0.898, -4.682], [-6.216, 1.793, -4.685], [-1.553, -0.898, -4.682], [-3.106, 1.787, -4.684], [-4.656, 4.484, -4.685], [-6.212, -3.586, -2.781], [-1.553, 4.483, -2.781], [-4.659, -0.897, -2.781], [-6.212, 1.793, -2.781], [-1.553, -0.897, -2.781], [-3.106, 1.793, -2.781], [-4.659, 4.483, -2.781], [-4.659, -2.69, -2.193], [-6.212, 0.0, -2.193], [-3.106, 0.0, -2.193], [-4.659, 2.69, -2.193], [0.0, 0.0, -2.193], [-1.553, 2.69, -2.193], [-3.106, 5.38, -2.193], [-4.659, -2.69, -0.294], [-6.212, 0.0, -0.294], [-3.106, 0.0, -0.294], [-4.659, 2.69, -0.294], [0.0, 0.0, -0.294], [-1.553, 2.69, -0.294], [-3.106, 5.38, -0.294], [-6.212, -3.586, 0.294], [-1.553, 4.483, 0.294], [-4.659, -0.897, 0.294], [-6.212, 1.793, 0.294], [-1.553, -0.897, 0.294], [-3.106, 1.793, 0.294], [-4.659, 4.483, 0.294], [-6.212, -3.586, 2.193], [-1.553, 4.483, 2.193], [-4.659, -0.897, 2.193], [-6.212, 1.793, 2.193], [-1.553, -0.897, 2.193], [-3.106, 1.793, 2.193], [-4.659, 4.483, 2.193], [-4.659, -2.69, 2.781], [-6.212, 0.0, 2.781], [-3.106, 0.0, 2.781], [-4.659, 2.69, 2.781], [0.0, 0.0, 2.781], [-1.553, 2.69, 2.781], [-3.106, 5.38, 2.781], [-4.658, -2.69, 4.683], [-6.212, 0.001, 4.682], [-3.106, -0.0, 4.682], [-4.659, 2.69, 4.682], [0.001, -0.0, 4.681], [-1.553, 2.69, 4.681], [-3.106, 5.38, 4.683], [-6.213, -3.587, 5.266], [-1.552, 4.483, 5.268], [-4.66, -0.896, 5.268], [-6.212, 1.793, 5.269], [-1.552, -0.895, 5.268], [-3.106, 1.794, 5.267], [-4.658, 4.482, 5.269], [-6.214, -3.588, 7.164], [-3.106, 1.795, 7.166], [-6.211, 1.793, 7.173], [-1.552, -0.893, 7.17], [-1.551, 4.484, 7.168], [-4.663, -0.895, 7.17], [-4.658, 4.481, 7.171], [-3.103, 5.382, 7.752], [-3.108, 0.003, 7.753], [-4.662, -2.692, 7.751], [-7.762, 2.693, 7.76], [-4.656, 2.686, 7.761], [-1.553, 2.69, 7.757], [-6.215, 0.002, 7.763], [-3.102, 5.389, 9.652], [-3.116, 0.001, 9.653], [-4.661, -2.698, 9.648], [-7.764, 2.693, 9.667], [-1.552, 2.692, 9.654], [-4.653, 2.689, 9.669], [-6.216, 0.002, 9.676], [-4.648, 4.486, 10.253], [-1.562, -0.878, 10.268], [-4.67, -0.914, 10.27], [-1.562, 4.481, 10.302], [-3.093, 1.788, 10.309], [-6.217, -3.583, 10.31], [-6.208, 1.8, 10.319], [-1.919, 1.141, 12.534], [-6.597, 0.25, 12.538], [-7.098, 2.95, 12.542], [-4.516, 2.032, 12.538], [-6.072, -2.43, 12.574], [-2.462, 3.836, 12.578], [-3.994, -0.657, 12.625], [-2.967, 6.527, 12.636], [-5.034, 4.738, 12.653], [-0.368, 1.472, 14.882], [-2.963, 2.356, 14.883], [-0.894, 4.17, 14.897], [-5.034, 0.577, 14.891], [-1.394, 6.852, 14.897], [-5.549, 3.255, 14.9], [-2.436, -0.32, 14.919], [-4.517, -2.109, 14.927], [-3.469, 5.052, 14.943], [-6.068, 1.753, 17.189], [-1.927, 5.348, 17.226], [-5.557, -0.924, 17.194], [-4.001, 3.541, 17.194], [-1.414, 2.658, 17.177], [-5.035, -3.62, 17.178], [-3.479, 0.862, 17.191], [-0.888, -0.038, 17.183], [-2.962, -1.829, 17.207], [-6.601, 0.24, 19.502], [-2.452, 3.826, 19.495], [-6.09, -2.449, 19.451], [-4.512, 2.031, 19.459], [-1.933, 1.127, 19.453], [-7.108, 2.916, 19.445], [-4.018, -0.651, 19.458], [-2.975, 6.514, 19.5], [-5.041, 4.73, 19.453]]}}, {"contact_face": "(100)", "contact_strains_percent": [-1.7, -2.7], "area_angstrom2": 58.5, "formula": "Al63N63Pd56", "electron_barrier_eV": 3.13, "hole_barrier_eV": 2.47, "interface_energy_J_per_m2": 1.76, "rough_electron_barrier_at_the_opposite_face_eV": 3.78, "k_mesh": [6, 4, 1], "largest_force_eV_per_angstrom": 0.079, "relaxation_settled": true, "thickest_mixed_layer_angstrom": 0.0, "contact_atoms": 56, "contact_atoms_over_3.6_angstrom_from_the_semiconductors": 40, "structure_from_the_learned_potential": {"lattice_angstrom": [[0.0, 5.38, 0.0], [-10.871, -2.69, 0.0], [3.879, 0.461, 36.779]], "species": ["Pd", "Pd", "Pd", "Pd", "Pd", "Pd", "Pd", "Pd", "Pd", "Pd", "Pd", "Pd", "Pd", "Pd", "Pd", "Pd", "N", "N", "N", "N", "N", "N", "N", "Al", "Al", "Al", "Al", "Al", "Al", "Al", "N", "N", "N", "N", "N", "N", "N", "Al", "Al", "Al", "Al", "Al", "Al", "Al", "N", "N", "N", "N", "N", "N", "N", "Al", "Al", "Al", "Al", "Al", "Al", "Al", "N", "N", "N", "N", "N", "N", "N", "Al", "Al", "Al", "Al", "Al", "Al", "Al", "N", "N", "N", "N", "N", "N", "N", "Al", "Al", "Al", "Al", "Al", "Al", "Al", "N", "N", "N", "N", "N", "N", "N", "Al", "Al", "Al", "Al", "Al", "Al", "Al", "N", "N", "N", "N", "N", "N", "N", "Al", "Al", "Al", "Al", "Al", "Al", "Al", "N", "N", "N", "N", "N", "N", "N", "Al", "Al", "Al", "Al", "Al", "Al", "Al", "N", "N", "N", "N", "N", "N", "N", "Al", "Al", "Al", "Al", "Al", "Al", "Al", "Pd", "Pd", "Pd", "Pd", "Pd", "Pd", "Pd", "Pd", "Pd", "Pd", "Pd", "Pd", "Pd", "Pd", "Pd", "Pd", "Pd", "Pd", "Pd", "Pd", "Pd", "Pd", "Pd", "Pd", "Pd", "Pd", "Pd", "Pd", "Pd", "Pd", "Pd", "Pd", "Pd", "Pd", "Pd", "Pd", "Pd", "Pd", "Pd", "Pd"], "cartesian_positions_angstrom": [[-6.226, 1.405, -14.254], [-6.224, -1.306, -14.251], [-8.946, -1.314, -14.236], [-3.504, 4.064, -14.232], [-8.947, 1.388, -14.231], [-3.506, 1.383, -14.226], [-0.79, 1.371, -14.214], [-0.79, 4.062, -14.212], [-7.543, 0.049, -12.23], [-7.623, 2.731, -12.207], [-4.814, 2.736, -12.204], [-4.917, 0.055, -12.217], [-10.412, 2.71, -12.168], [-2.03, 2.7, -12.166], [-10.183, 0.021, -12.162], [-2.269, 0.011, -12.158], [-6.21, -0.001, -10.281], [-9.348, -0.006, -10.188], [-3.078, -0.007, -10.182], [-7.76, 2.676, -10.147], [-4.666, 2.676, -10.145], [-1.574, 2.68, -10.132], [-10.852, 2.68, -10.132], [-7.772, -0.907, -9.701], [-4.653, -0.908, -9.695], [-6.213, 1.775, -9.679], [-9.31, 1.778, -9.656], [-3.116, 1.778, -9.654], [-0.017, 1.779, -9.647], [-1.538, 4.468, -9.645], [-7.762, -0.89, -7.782], [-4.661, -0.89, -7.777], [-6.212, 1.784, -7.764], [-9.312, 1.788, -7.745], [-3.112, 1.788, -7.744], [-0.003, 1.792, -7.739], [-1.549, 4.481, -7.738], [-7.76, 2.691, -7.186], [-4.664, 2.69, -7.184], [-6.212, -0.001, -7.177], [-9.316, -0.003, -7.171], [-3.107, -0.003, -7.17], [-10.865, 2.686, -7.165], [-1.558, 2.686, -7.164], [-9.314, -0.003, -5.268], [-6.212, -0.002, -5.274], [-7.762, 2.692, -5.278], [-3.11, -0.003, -5.267], [-4.662, 2.692, -5.276], [0.002, -0.002, -5.262], [-1.555, 2.688, -5.262], [0.001, 1.792, -4.682], [-7.763, -0.899, -4.682], [-9.314, 1.792, -4.685], [-4.661, -0.899, -4.682], [-6.212, 1.793, -4.686], [-1.554, 4.482, -4.682], [-3.11, 1.792, -4.684], [0.0, 1.793, -2.781], [-7.765, -0.897, -2.781], [-9.318, 1.793, -2.781], [-4.659, -0.897, -2.781], [-6.212, 1.793, -2.781], [-1.553, 4.483, -2.781], [-3.106, 1.793, -2.781], [-9.318, 0.0, -2.193], [-6.212, 0.0, -2.193], [-7.765, 2.69, -2.193], [-3.106, 0.0, -2.193], [-4.659, 2.69, -2.193], [0.0, 0.0, -2.193], [-1.553, 2.69, -2.193], [-9.318, 0.0, -0.294], [-6.212, 0.0, -0.294], [-7.765, 2.69, -0.294], [-3.106, 0.0, -0.294], [-4.659, 2.69, -0.294], [0.0, 0.0, -0.294], [-1.553, 2.69, -0.294], [0.0, 1.793, 0.294], [-7.765, -0.897, 0.294], [-9.318, 1.793, 0.294], [-4.659, -0.897, 0.294], [-6.212, 1.793, 0.294], [-1.553, 4.483, 0.294], [-3.106, 1.793, 0.294], [0.0, 1.793, 2.193], [-7.765, -0.897, 2.193], [-9.318, 1.793, 2.193], [-4.659, -0.897, 2.193], [-6.212, 1.793, 2.193], [-1.553, 4.483, 2.193], [-3.106, 1.793, 2.193], [-9.318, 0.0, 2.781], [-6.212, 0.0, 2.781], [-7.765, 2.69, 2.781], [-3.106, 0.0, 2.781], [-4.659, 2.69, 2.781], [0.0, 0.0, 2.781], [-1.553, 2.69, 2.781], [-9.317, 0.002, 4.682], [-6.213, 0.001, 4.683], [-7.765, 2.69, 4.688], [-3.106, 0.0, 4.684], [-4.659, 2.691, 4.686], [-0.001, 0.001, 4.686], [-1.553, 2.69, 4.684], [0.002, 1.796, 5.268], [-7.766, -0.894, 5.269], [-9.319, 1.792, 5.272], [-4.661, -0.894, 5.269], [-6.211, 1.792, 5.272], [-1.554, 4.483, 5.27], [-3.105, 1.794, 5.27], [-4.663, -0.893, 7.174], [-7.764, -0.89, 7.173], [-10.867, -0.892, 7.173], [-3.101, 1.794, 7.176], [-1.557, 4.484, 7.177], [-6.211, 1.792, 7.181], [-9.318, 1.791, 7.181], [-7.765, 2.699, 7.746], [-0.004, 0.006, 7.748], [-4.655, 2.695, 7.749], [-3.112, 0.001, 7.756], [-1.547, 2.691, 7.758], [-6.214, -0.002, 7.767], [-9.316, -0.003, 7.768], [-7.766, 2.692, 9.657], [-0.005, 0.0, 9.662], [-4.656, 2.69, 9.662], [-3.111, -0.008, 9.677], [-1.551, 2.681, 9.68], [-6.216, -0.012, 9.698], [-9.317, -0.012, 9.7], [-9.322, 1.81, 10.252], [-6.211, 1.809, 10.252], [-1.558, 4.487, 10.283], [-3.105, 1.796, 10.287], [-4.665, -0.907, 10.337], [-10.868, -0.908, 10.34], [-7.767, -0.915, 10.366], [-6.418, 3.243, 12.436], [-9.148, -2.143, 12.437], [-3.692, 3.213, 12.452], [-0.997, 0.522, 12.454], [-9.126, 0.535, 12.44], [-0.968, 3.209, 12.445], [-3.712, 0.52, 12.448], [-6.421, 0.542, 12.443], [-7.779, 1.863, 14.469], [-10.498, 1.855, 14.477], [-5.06, 1.858, 14.477], [-2.348, 4.541, 14.488], [-2.338, 1.852, 14.488], [-5.067, -0.83, 14.492], [-7.779, -0.824, 14.491], [-10.491, -0.832, 14.493], [-3.704, 3.19, 16.505], [-6.423, 3.192, 16.502], [-9.139, -2.189, 16.502], [-0.986, 0.5, 16.505], [-3.706, 0.503, 16.508], [-6.424, 0.508, 16.508], [-9.138, 0.507, 16.508], [-0.984, 3.192, 16.509], [-5.067, -0.842, 18.518], [-7.782, -0.844, 18.52], [-10.496, -0.842, 18.519], [-2.346, 1.85, 18.518], [-5.067, 1.85, 18.519], [-7.782, 1.848, 18.521], [-10.496, 1.846, 18.52], [-2.346, 4.538, 18.517], [-6.422, 0.5, 20.535], [-9.133, 0.497, 20.542], [-0.982, 3.196, 20.531], [-3.711, 3.197, 20.529], [-6.432, 3.189, 20.54], [-9.142, -2.192, 20.537], [-0.985, 0.506, 20.524], [-3.707, 0.507, 20.523]]}, "structure_relaxed_in_r2scan": {"lattice_angstrom": [[0.0, 5.38, 0.0], [-10.871, -2.69, 0.0], [3.885, 0.464, 36.866]], "species": ["Pd", "Pd", "Pd", "Pd", "Pd", "Pd", "Pd", "Pd", "Pd", "Pd", "Pd", "Pd", "Pd", "Pd", "Pd", "Pd", "N", "N", "N", "N", "N", "N", "N", "Al", "Al", "Al", "Al", "Al", "Al", "Al", "N", "N", "N", "N", "N", "N", "N", "Al", "Al", "Al", "Al", "Al", "Al", "Al", "N", "N", "N", "N", "N", "N", "N", "Al", "Al", "Al", "Al", "Al", "Al", "Al", "N", "N", "N", "N", "N", "N", "N", "Al", "Al", "Al", "Al", "Al", "Al", "Al", "N", "N", "N", "N", "N", "N", "N", "Al", "Al", "Al", "Al", "Al", "Al", "Al", "N", "N", "N", "N", "N", "N", "N", "Al", "Al", "Al", "Al", "Al", "Al", "Al", "N", "N", "N", "N", "N", "N", "N", "Al", "Al", "Al", "Al", "Al", "Al", "Al", "N", "N", "N", "N", "N", "N", "N", "Al", "Al", "Al", "Al", "Al", "Al", "Al", "N", "N", "N", "N", "N", "N", "N", "Al", "Al", "Al", "Al", "Al", "Al", "Al", "Pd", "Pd", "Pd", "Pd", "Pd", "Pd", "Pd", "Pd", "Pd", "Pd", "Pd", "Pd", "Pd", "Pd", "Pd", "Pd", "Pd", "Pd", "Pd", "Pd", "Pd", "Pd", "Pd", "Pd", "Pd", "Pd", "Pd", "Pd", "Pd", "Pd", "Pd", "Pd", "Pd", "Pd", "Pd", "Pd", "Pd", "Pd", "Pd", "Pd"], "cartesian_positions_angstrom": [[-6.228, 1.407, -14.289], [-6.222, -1.303, -14.276], [-8.949, -1.302, -14.255], [-3.5, 4.076, -14.254], [-8.945, 1.397, -14.264], [-3.512, 1.395, -14.258], [-0.797, 1.388, -14.234], [-0.785, 4.078, -14.233], [-7.554, 0.067, -12.252], [-7.606, 2.748, -12.211], [-4.844, 2.747, -12.208], [-4.905, 0.064, -12.242], [-10.362, 2.749, -12.181], [-2.088, 2.74, -12.178], [-10.222, 0.062, -12.173], [-2.23, 0.052, -12.173], [-6.209, -0.003, -10.267], [-9.348, -0.006, -10.195], [-3.075, -0.006, -10.19], [-7.758, 2.675, -10.159], [-4.666, 2.676, -10.157], [-1.576, 2.681, -10.151], [-10.848, 2.681, -10.151], [-7.77, -0.903, -9.694], [-4.652, -0.904, -9.689], [-6.212, 1.77, -9.67], [-9.309, 1.776, -9.652], [-3.115, 1.776, -9.65], [-0.016, 1.781, -9.648], [-1.536, 4.47, -9.648], [-7.764, -0.895, -7.775], [-4.659, -0.896, -7.772], [-6.212, 1.783, -7.759], [-9.312, 1.786, -7.744], [-3.112, 1.786, -7.742], [-0.006, 1.788, -7.741], [-1.547, 4.478, -7.74], [-7.761, 2.688, -7.178], [-4.663, 2.688, -7.177], [-6.212, -0.005, -7.175], [-9.317, -0.006, -7.17], [-3.106, -0.006, -7.169], [-10.866, 2.684, -7.163], [-1.557, 2.684, -7.162], [-9.316, -0.004, -5.267], [-6.212, -0.004, -5.272], [-7.762, 2.69, -5.273], [-3.107, -0.004, -5.266], [-4.661, 2.69, -5.272], [0.002, -0.003, -5.262], [-1.554, 2.686, -5.262], [0.0, 1.791, -4.682], [-7.764, -0.899, -4.682], [-9.315, 1.791, -4.685], [-4.66, -0.899, -4.682], [-6.212, 1.791, -4.686], [-1.553, 4.48, -4.682], [-3.108, 1.791, -4.684], [0.0, 1.793, -2.781], [-7.765, -0.897, -2.781], [-9.318, 1.793, -2.781], [-4.659, -0.897, -2.781], [-6.212, 1.793, -2.781], [-1.553, 4.483, -2.781], [-3.106, 1.793, -2.781], [-9.318, 0.0, -2.193], [-6.212, 0.0, -2.193], [-7.765, 2.69, -2.193], [-3.106, 0.0, -2.193], [-4.659, 2.69, -2.193], [0.0, 0.0, -2.193], [-1.553, 2.69, -2.193], [-9.318, 0.0, -0.294], [-6.212, 0.0, -0.294], [-7.765, 2.69, -0.294], [-3.106, 0.0, -0.294], [-4.659, 2.69, -0.294], [0.0, 0.0, -0.294], [-1.553, 2.69, -0.294], [0.0, 1.793, 0.294], [-7.765, -0.897, 0.294], [-9.318, 1.793, 0.294], [-4.659, -0.897, 0.294], [-6.212, 1.793, 0.294], [-1.553, 4.483, 0.294], [-3.106, 1.793, 0.294], [0.0, 1.793, 2.193], [-7.765, -0.897, 2.193], [-9.318, 1.793, 2.193], [-4.659, -0.897, 2.193], [-6.212, 1.793, 2.193], [-1.553, 4.483, 2.193], [-3.106, 1.793, 2.193], [-9.318, 0.0, 2.781], [-6.212, 0.0, 2.781], [-7.765, 2.69, 2.781], [-3.106, 0.0, 2.781], [-4.659, 2.69, 2.781], [0.0, 0.0, 2.781], [-1.553, 2.69, 2.781], [-9.317, -0.0, 4.68], [-6.211, -0.0, 4.68], [-7.764, 2.69, 4.685], [-3.106, 0.0, 4.682], [-4.658, 2.69, 4.684], [0.0, -0.0, 4.684], [-1.552, 2.69, 4.682], [0.002, 1.795, 5.266], [-7.764, -0.894, 5.265], [-9.318, 1.791, 5.267], [-4.66, -0.895, 5.266], [-6.21, 1.791, 5.267], [-1.554, 4.482, 5.266], [-3.103, 1.793, 5.266], [-4.661, -0.894, 7.167], [-7.763, -0.893, 7.166], [-10.866, -0.894, 7.167], [-3.1, 1.792, 7.169], [-1.556, 4.481, 7.169], [-6.208, 1.789, 7.169], [-9.318, 1.788, 7.169], [-7.763, 2.694, 7.74], [-0.002, 0.003, 7.744], [-4.654, 2.692, 7.746], [-3.109, -0.001, 7.756], [-1.547, 2.688, 7.757], [-6.213, -0.004, 7.764], [-9.314, -0.004, 7.765], [-7.762, 2.687, 9.631], [0.002, -0.005, 9.64], [-4.656, 2.685, 9.643], [-3.106, -0.009, 9.663], [-1.549, 2.68, 9.666], [-6.211, -0.013, 9.68], [-9.314, -0.013, 9.682], [-9.314, 1.81, 10.25], [-6.211, 1.809, 10.252], [-1.55, 4.488, 10.28], [-3.105, 1.796, 10.284], [-4.66, -0.911, 10.323], [-10.865, -0.914, 10.327], [-7.762, -0.923, 10.346], [-6.418, 3.243, 12.444], [-9.14, -2.141, 12.444], [-3.698, 3.226, 12.458], [-0.986, 0.532, 12.458], [-9.131, 0.532, 12.451], [-0.979, 3.216, 12.458], [-3.7, 0.53, 12.461], [-6.414, 0.537, 12.455], [-7.778, 1.867, 14.485], [-10.488, 1.863, 14.493], [-5.066, 1.866, 14.494], [-2.335, 4.552, 14.508], [-2.347, 1.863, 14.508], [-5.057, -0.82, 14.516], [-7.777, -0.818, 14.516], [-10.496, -0.824, 14.515], [-3.702, 3.201, 16.534], [-6.418, 3.202, 16.532], [-9.132, -2.179, 16.533], [-0.978, 0.511, 16.536], [-3.701, 0.514, 16.539], [-6.421, 0.517, 16.543], [-9.136, 0.516, 16.541], [-0.982, 3.203, 16.537], [-5.063, -0.835, 18.552], [-7.777, -0.835, 18.558], [-10.491, -0.834, 18.553], [-2.342, 1.858, 18.548], [-5.064, 1.859, 18.555], [-7.778, 1.857, 18.561], [-10.49, 1.855, 18.556], [-2.341, 4.546, 18.548], [-6.421, 0.508, 20.582], [-9.131, 0.508, 20.589], [-0.979, 3.202, 20.569], [-3.705, 3.205, 20.568], [-6.424, 3.201, 20.588], [-9.133, -2.181, 20.584], [-0.978, 0.51, 20.565], [-3.703, 0.511, 20.563]]}}, {"contact_face": "(111)", "contact_strains_percent": [-2.7, -2.7], "area_angstrom2": 25.1, "formula": "Al27N27Pd24", "electron_barrier_eV": 3.23, "hole_barrier_eV": 2.38, "interface_energy_J_per_m2": 1.73, "rough_electron_barrier_at_the_opposite_face_eV": 3.73, "k_mesh": [6, 6, 1], "largest_force_eV_per_angstrom": 0.036, "relaxation_settled": true, "thickest_mixed_layer_angstrom": 0.0, "contact_atoms": 24, "contact_atoms_over_3.6_angstrom_from_the_semiconductors": 16, "structure_from_the_learned_potential": {"lattice_angstrom": [[0.0, 5.38, 0.0], [-4.659, -2.69, 0.0], [-0.007, -0.002, 36.471]], "species": ["Pd", "Pd", "Pd", "Pd", "Pd", "Pd", "Pd", "Pd", "N", "N", "N", "Al", "Al", "Al", "N", "N", "N", "Al", "Al", "Al", "N", "N", "N", "Al", "Al", "Al", "N", "N", "N", "Al", "Al", "Al", "N", "N", "N", "Al", "Al", "Al", "N", "N", "N", "Al", "Al", "Al", "N", "N", "N", "Al", "Al", "Al", "N", "N", "N", "Al", "Al", "Al", "N", "N", "N", "Al", "Al", "Al", "Pd", "Pd", "Pd", "Pd", "Pd", "Pd", "Pd", "Pd", "Pd", "Pd", "Pd", "Pd", "Pd", "Pd", "Pd", "Pd"], "cartesian_positions_angstrom": [[-1.561, 1.765, -14.588], [-3.85, 3.134, -14.588], [-3.89, 0.467, -14.586], [-1.548, 4.478, -14.536], [-4.654, -0.902, -12.424], [-2.232, 3.077, -12.178], [-4.654, 1.896, -12.178], [-2.42, 0.39, -12.174], [-1.587, 2.704, -10.171], [-3.074, 0.014, -10.17], [-0.001, 5.337, -10.171], [-4.66, -0.901, -9.736], [-3.107, 1.789, -9.635], [-1.553, 4.478, -9.633], [-4.659, -0.898, -7.8], [-3.106, 1.792, -7.733], [-1.553, -0.898, -7.732], [-3.112, -0.005, -7.174], [0.0, 0.005, -7.174], [-1.547, 2.685, -7.174], [-3.111, -0.004, -5.27], [0.0, 0.004, -5.27], [-1.548, 2.686, -5.269], [-0.0, 1.792, -4.677], [-1.553, 4.482, -4.687], [-3.106, 1.792, -4.686], [0.0, 1.793, -2.781], [-1.553, 4.483, -2.781], [-3.106, 1.793, -2.781], [-3.106, 0.0, -2.193], [0.0, 0.0, -2.193], [-1.553, 2.69, -2.193], [-3.106, 0.0, -0.294], [0.0, 0.0, -0.294], [-1.553, 2.69, -0.294], [0.0, 1.793, 0.294], [-1.553, 4.483, 0.294], [-3.106, 1.793, 0.294], [0.0, 1.793, 2.193], [-1.553, 4.483, 2.193], [-3.106, 1.793, 2.193], [-3.106, 0.0, 2.781], [0.0, 0.0, 2.781], [-1.553, 2.69, 2.781], [-3.106, 0.002, 4.684], [0.001, -0.0, 4.684], [-1.554, 2.69, 4.684], [-0.0, 1.794, 5.268], [-1.553, 4.483, 5.268], [-3.106, 1.794, 5.274], [-1.553, -0.895, 7.171], [0.0, 1.795, 7.172], [-3.106, 1.795, 7.184], [-3.106, -0.005, 7.755], [-1.548, 2.695, 7.756], [-0.006, 0.005, 7.755], [-3.107, -0.007, 9.673], [-0.008, 0.005, 9.673], [-1.548, 2.694, 9.674], [-3.108, 1.794, 10.235], [-0.001, 1.794, 10.319], [-1.555, -0.896, 10.322], [-0.766, 3.141, 12.56], [-3.108, -0.91, 12.562], [-0.786, 0.454, 12.563], [-3.107, 1.792, 12.683], [-1.556, 4.48, 14.926], [-1.548, 1.79, 14.957], [-3.889, 0.44, 14.957], [-3.888, -2.238, 14.958], [-2.331, 3.135, 17.266], [-0.005, 4.482, 17.267], [-2.335, 0.444, 17.267], [-0.004, 1.79, 17.276], [-3.109, 1.79, 19.583], [-0.781, 3.137, 19.579], [-3.106, -0.9, 19.579], [-0.781, 0.442, 19.579]]}, "structure_relaxed_in_r2scan": {"lattice_angstrom": [[0.0, 5.38, 0.0], [-4.659, -2.69, 0.0], [-0.015, -0.013, 36.516]], "species": ["Pd", "Pd", "Pd", "Pd", "Pd", "Pd", "Pd", "Pd", "N", "N", "N", "Al", "Al", "Al", "N", "N", "N", "Al", "Al", "Al", "N", "N", "N", "Al", "Al", "Al", "N", "N", "N", "Al", "Al", "Al", "N", "N", "N", "Al", "Al", "Al", "N", "N", "N", "Al", "Al", "Al", "N", "N", "N", "Al", "Al", "Al", "N", "N", "N", "Al", "Al", "Al", "N", "N", "N", "Al", "Al", "Al", "Pd", "Pd", "Pd", "Pd", "Pd", "Pd", "Pd", "Pd", "Pd", "Pd", "Pd", "Pd", "Pd", "Pd", "Pd", "Pd"], "cartesian_positions_angstrom": [[-1.572, 1.752, -14.596], [-3.857, 3.124, -14.598], [-3.9, 0.457, -14.605], [-1.555, 4.464, -14.55], [-4.654, -0.891, -12.447], [-2.231, 3.086, -12.178], [-4.659, 1.904, -12.185], [-2.42, 0.4, -12.187], [-1.58, 2.708, -10.179], [-3.071, 0.018, -10.183], [0.003, 5.343, -10.183], [-4.655, -0.897, -9.729], [-3.103, 1.793, -9.631], [-1.55, 4.483, -9.631], [-4.657, -0.897, -7.792], [-3.105, 1.793, -7.732], [-1.552, -0.896, -7.731], [-3.111, -0.003, -7.169], [0.001, 0.007, -7.169], [-1.546, 2.686, -7.17], [-3.11, -0.003, -5.266], [0.001, 0.005, -5.266], [-1.549, 2.687, -5.267], [0.0, 1.794, -4.677], [-1.552, 4.483, -4.686], [-3.106, 1.793, -4.686], [0.0, 1.793, -2.781], [-1.553, 4.483, -2.781], [-3.106, 1.793, -2.781], [-3.106, 0.0, -2.193], [0.0, 0.0, -2.193], [-1.553, 2.69, -2.193], [-3.106, 0.0, -0.294], [0.0, 0.0, -0.294], [-1.553, 2.69, -0.294], [0.0, 1.793, 0.294], [-1.553, 4.483, 0.294], [-3.106, 1.793, 0.294], [0.0, 1.793, 2.193], [-1.553, 4.483, 2.193], [-3.106, 1.793, 2.193], [-3.106, 0.0, 2.781], [0.0, 0.0, 2.781], [-1.553, 2.69, 2.781], [-3.106, 0.002, 4.682], [0.0, 0.0, 4.682], [-1.554, 2.69, 4.682], [-0.0, 1.794, 5.266], [-1.553, 4.484, 5.266], [-3.106, 1.794, 5.271], [-1.554, -0.895, 7.165], [-0.001, 1.795, 7.166], [-3.106, 1.794, 7.176], [-3.106, -0.005, 7.757], [-1.548, 2.695, 7.757], [-0.006, 0.005, 7.757], [-3.107, -0.003, 9.66], [-0.005, 0.004, 9.66], [-1.55, 2.695, 9.66], [-3.107, 1.795, 10.236], [-0.002, 1.795, 10.316], [-1.554, -0.894, 10.319], [-0.765, 3.145, 12.56], [-3.105, -0.904, 12.561], [-0.785, 0.457, 12.554], [-3.104, 1.796, 12.668], [-1.548, 4.494, 14.922], [-1.539, 1.804, 14.96], [-3.881, 0.452, 14.963], [-3.882, -2.225, 14.96], [-2.328, 3.141, 17.276], [-0.0, 4.487, 17.28], [-2.331, 0.451, 17.279], [-0.0, 1.795, 17.297], [-3.121, 1.771, 19.611], [-0.795, 3.118, 19.604], [-3.116, -0.917, 19.603], [-0.791, 0.424, 19.605]]}}], "run_times": ["structure search with the learned potential PET-MAD, 7 runs (78 to 182 atoms): 404 to 839 s each on 16 vCPUs (AMD EPYC, Intel Xeon).", "r²SCAN relaxation in our DFT code, 3 runs (78 to 182 atoms): 79 to 371 s each on 16 vCPUs (AMD EPYC, Intel Xeon).", "r²SCAN single point in our DFT code (180 atoms): 1,305 s on 16 vCPUs (AMD EPYC).", "r²SCAN single point in our DFT code, 2 runs (78 to 182 atoms): 77 to 371 s each on 16 vCPUs (AMD EPYC, Intel Xeon)."]}